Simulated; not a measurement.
{"formula": "CuRhF5", "space_group": "C2/c", "property": "one free layer's structure and bands, and the energy to peel it off the crystal", "method": {"name": "r²SCAN+rVV10, with HSE06 for the gap that is marked so", "program": "dft", "known_error": "Layers with moments or a Hubbard U are all but untested against measurement, and in our tests of r²SCAN+rVV10 on others its exfoliation energies lay within the wide scatter of measurements for three crystals and 35% under the one measurement for a fourth, the gaps of 11 monolayers were on average a fifth narrower than tunnelling spectra give on a substrate (which itself narrows them), and the ionisation energies of three dichalcogenides were within 0.15 eV of the usual values on a substrate, so that with the narrow gaps their affinities came out 0.4 to 0.6 eV too large, while wide-gap BN's ionisation energy was 1.5 eV too small. Those tests were all without HSE06."}, "notes": ["The gap is called direct or indirect in the zone of the layer's magnetic cell.", "Here k is in the reciprocal vectors of the layer's cell.", "The layer's values leave out spin–orbit coupling.", "The free layer keeps the order of spins that it has within the crystal, and no other was tried.", "The shortest contact between the crystal's layers is F–F.", "The layer was relaxed with about 14 Å of vacuum between its images, keeping its symmetry, and wasn't tested for distortions or unstable vibrations. Its cell is converged to about 0.3% by its stress, with any steps made between relaxations in fixed cells.", "The space group and the ground state are the bulk crystal's, as are the sizes of the errors in the later notes, though their warnings about the method hold for the layer too.", "The remaining notes are on the crystal's structure and ground state.", "Without a U, the gap in r²SCAN+rVV10 of a compound with moments on an open d shell can be several times too narrow.", "r²SCAN+rVV10 can choose the wrong magnetic order, or give one to a crystal that really has none."], "caution": "Some of these results are doubtful; see the notes after them.", "values": {"exfoliation_energy_meV_per_Å2": 14.7, "exfoliation_energy_meV_per_atom": 41, "layer_band_gap_eV": 0.86, "layer_gap_is_direct": null, "layer_least_direct_gap_eV": 0.86, "layer_least_direct_gap_at": "Γ", "layer_band_gap_hse06_eV": 3.49, "layer_ionisation_energy_eV": 7.85, "layer_electron_affinity_eV": 6.99, "layer_magnetic_order": "antiferromagnetic", "layer_thickness_between_outermost_nuclei_Å": 2.88, "layer_strain_when_freed_percent": {"least": -0.8, "greatest": 0.3}, "layer_spacing_in_the_crystal_Å": 4.47, "shortest_contact_between_layers_Å": 2.69}, "structure": {"free_layer": {"layer_group_in_its_standard_setting": "p112/a", "cell": {"a": 7.12, "b": 11.307, "gamma": 105.89}, "columns": ["element", "x", "y", "height_Å", "moment_within_its_sphere_μB"], "atoms": [["Cu", 0.25, 0.0, -0.324, 0.75], ["Cu", 0.25, 0.5, -0.324, -0.75], ["Cu", 0.75, 0.0, 0.324, 0.75], ["Cu", 0.75, 0.5, 0.324, -0.75], ["Rh", 0.0, 0.25, 0.0, 0.0], ["Rh", 0.0, 0.75, 0.0, 0.0], ["Rh", 0.5, 0.25, 0.0, 0.0], ["Rh", 0.5, 0.75, 0.0, 0.0], ["F", 0.1298, 0.3642, -1.438, -0.06], ["F", 0.1298, 0.8642, -1.438, 0.06], ["F", 0.3702, 0.1358, -1.438, 0.06], ["F", 0.3702, 0.6358, -1.438, -0.06], ["F", 0.5481, 0.4132, -0.881, -0.06], ["F", 0.5481, 0.9132, -0.881, 0.06], ["F", 0.9519, 0.0868, -0.881, 0.06], ["F", 0.9519, 0.5868, -0.881, -0.06], ["F", 0.75, 0.25, -0.846, 0.0], ["F", 0.75, 0.75, -0.846, 0.0], ["F", 0.25, 0.25, 0.846, 0.0], ["F", 0.25, 0.75, 0.846, 0.0], ["F", 0.0481, 0.4132, 0.881, -0.06], ["F", 0.0481, 0.9132, 0.881, 0.06], ["F", 0.4519, 0.0868, 0.881, 0.06], ["F", 0.4519, 0.5868, 0.881, -0.06], ["F", 0.6298, 0.3642, 1.438, -0.06], ["F", 0.6298, 0.8642, 1.438, 0.06], ["F", 0.8702, 0.1358, 1.438, 0.06], ["F", 0.8702, 0.6358, 1.438, -0.06]], "relaxed_in": "r²SCAN+rVV10"}, "bulk_crystal": {"cell": {"a": 5.662, "b": 8.948, "c": 7.121, "beta": 105.27}, "sites": [["Cu", "4e", 0, 0.4633, 0.25], ["Rh", "4a", 0, 0, 0], ["F", "4e", 0, 0.0952, 0.25], ["F", "8f", 0.1728, 0.4035, 0.952], ["F", "8f", 0.2204, 0.1583, 0.6419]], "relaxed_in": "r²SCAN+rVV10", "starting_structure": "a calculated one from the Alexandria database"}}, "ground_state": {"method": "r²SCAN+rVV10", "program": "dft", "energy_above_hull_meV_per_atom": 135, "magnetic_order": "antiferromagnetic", "kind_of_order_is_decided_in_this_method": false}, "notes_on_the_results": {"notes": ["The layer's gap comes out indirect, with its valence top at Γ and its conduction bottom at k = (0, 0.5), but by under 0.1 eV, too little for the method to settle.", "In HSE06, by the DFT code, at the same positions and without spin–orbit coupling, the layer's gap is 3.49 eV. The crystal's gap in HSE06 is 3.35 eV.", "The cell given is the layer's magnetic one, with 2 times the area of its chemical cell.", "The remaining notes are on the crystal's structure and ground state.", "The magnetic order is undecided, since the lowest states are too close to rank with confidence.", "The gap depends on the order: in r²SCAN+rVV10 and on the same k-points, another state, with a net moment of 1.0 μB per formula unit, has a gap that is 0.05 eV narrower."]}, "run_times": {"this_property": ["r²SCAN+rVV10 single point, 12 runs (28 atoms, spin-polarised): from 28 s to 81 s (both of those: 135 k-points) on 16 vCPUs, summing to 9.2 min.", "r²SCAN+rVV10 relaxation in a fixed cell, 5 runs (28 atoms, 15 k-points, spin-polarised, cell with vacuum): from 28 s (4 steps) to 56 s (5 steps) on 16 vCPUs (Intel Xeon), summing to 3.0 min.", "r²SCAN+rVV10 single point with band energies, 2 runs (28 atoms, 15 k-points, spin-polarised, cell with vacuum): 59 s (bands at 75 k-points) and 91 s (bands at 36 k-points) on 16 vCPUs.", "HSE06 single point with band energies (28 atoms, 6 k-points, bands at 2 k-points, spin-polarised, cell with vacuum): 55 s on 32 vCPUs (Intel Xeon).", "HSE06 single point with band energies (28 atoms, 24 k-points, bands at 3 k-points, spin-polarised): 2.8 min on 16 vCPUs (Intel Xeon).", "Together these used 5.2 vCPU-hours."]}}